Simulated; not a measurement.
{"formula": "Ca4BiNTe", "space_group": "Cmcm", "property": "electronic permittivity and Born charges", "method": {"name": "HSE06 perturbation theory, with the ions held, on the structure from r²SCAN+rVV10", "program": "dft", "known_error": "In our tests of HSE06 on 19 crystals without moments, the electronic permittivity was typically 2% from the measured one, and at worst 35% too low."}, "notes": ["The indices and the reflectance, at normal incidence, hold well below the gap and above the vibrations, and the polarisability is by Clausius and Mossotti's relation. A single permittivity is a mean over directions, and the single index and the reflectance follow from the mean electronic permittivity. The principal indices are listed lowest first, and the birefringence is their spread.", "Tensors have x along a and y in the plane of a and b, and a Born tensor is that of the atom at its site's listed position, with a row for each direction of the field. An element's sites are numbered in the structure's order.", "The structure's stability wasn't tested in HSE06.", "The values leave out spin–orbit coupling.", "The remaining notes are on the crystal's structure and ground state.", "Without spin–orbit coupling, the gap in r²SCAN+rVV10 of a compound of Pb, Bi or Po can be far wider than the real one, as it is in PbTe and Bi₂Te₃.", "With spin–orbit coupling a gap in r²SCAN+rVV10 is usually too narrow, so it needn't be nearer the real one than the gap without."], "caution": "Some of these results are doubtful; see the notes after them.", "structure": {"cell": {"a": 6.768, "b": 15.988, "c": 6.774}, "sites": [["Ca", "4c", 0, 0.0943, 0.25], ["Ca", "4c", 0, 0.4029, 0.25], ["Ca", "8d", 0.25, 0.25, 0], ["Bi", "4c", 0, 0.8936, 0.25], ["N", "4c", 0, 0.2515, 0.25], ["Te", "4c", 0, 0.6067, 0.25]], "relaxed_in": "r²SCAN+rVV10", "starting_structure": "a calculated one from the Alexandria database"}, "values": {"electronic_permittivity": 7.38, "refractive_index": 2.72, "principal_refractive_indices": [2.661, 2.739, 2.748], "birefringence": 0.087, "reflectance_below_the_gap": 0.213, "electronic_polarisability_Å3_per_formula_unit": 29.8, "electronic_permittivity_tensor": [[7.5, 0, 0], [0, 7.08, 0], [0, 0, 7.55]], "born_charges_e": [{"site": "Ca1", "mean": 2.39, "tensor": [[2.08, 0, 0], [0, 2.5, 0], [0, 0, 2.59]]}, {"site": "Ca2", "mean": 2.42, "tensor": [[2.67, 0, 0], [0, 2.4, 0], [0, 0, 2.19]]}, {"site": "Ca3", "mean": 2.21, "tensor": [[2.37, 0.15, 0.12], [0.18, 1.89, 0.12], [0.11, 0.18, 2.36]]}, {"site": "Bi", "mean": -2.69, "tensor": [[-2.76, 0, 0], [0, -2.52, 0], [0, 0, -2.79]]}, {"site": "N", "mean": -3.98, "tensor": [[-4.08, 0, 0], [0, -3.78, 0], [0, 0, -4.09]]}, {"site": "Te", "mean": -2.55, "tensor": [[-2.65, 0, 0], [0, -2.39, 0], [0, 0, -2.62]]}]}, "ground_state": {"method": "r²SCAN+rVV10", "program": "dft", "energy_above_hull_meV_per_atom": 28, "magnetic_order": "none"}, "notes_on_the_results": {"notes": ["Those differ slightly, which adds to the error of any difference between the runs, and can by itself fail a check.", "The field's k-mesh was a little too coarse. So HSE06's response is corrected by two thirds of the change that r²SCAN shows from that mesh to a converged one, since HSE06's electronic permittivity changed by about that share in our tests. Uncorrected, the mean electronic permittivity is 7.23.", "Where the gap without exact exchange is narrow or closed, as it is here, HSE06's electronic permittivity can be far off."]}, "run_times": {"this_property": ["HSE06 single point (14 atoms, 36 k-points): 36 s on 16 vCPUs (Intel Xeon).", "HSE06 DFPT permittivity and Born charges with their ground state (14 atoms, 36 k-points): 23 min on 32 vCPUs (Intel Xeon).", "r²SCAN DFPT permittivity and Born charges with their ground state (14 atoms, 36 k-points): 2.6 min on 16 vCPUs (Intel Xeon).", "r²SCAN DFPT permittivity and Born charges with their ground state (14 atoms, 72 k-points, further k-points of its own for the field's response): 78 s on 16 vCPUs (AMD EPYC).", "Together these used 14 vCPU-hours."]}}